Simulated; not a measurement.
{"property": "formation energy and charge levels of a defect in a 2D semiconductor or insulator", "host": "monolayer phosphorene (black phosphorus)", "formula": "P", "defect": "a vacancy on a site of P", "symbol": "v_P", "series": ["Atoms on a site of P, in monolayer phosphorene, with what is put in changing", "Monolayers with a vacancy on the site of an atom, with the host changing"], "method": "Plane-wave PAW DFT in our DFT code, on a free-standing monolayer that repeats only in its plane, with no symmetry and no vibrations. r²SCAN+rVV10 made 154 rough relaxations in a cell of 48 sites at one k-point, from different sites, remade bonds, random moves and net spins, and from the lowest neutral shapes among 360 relaxations in the learned potential PET-MAD and in another. r²SCAN+rVV10 relaxed the lowest few at each charge in the main cell of 144 sites at Γ, and HSE06, which has no dispersion here, relaxed the lowest few of those, and each charge's shape at the next. r²SCAN+rVV10 also tried HSE06's lowest. rev-vdW-DF2 relaxed only r²SCAN+rVV10's lowest, or failing that HSE06's. Each of these three functionals has its own lattice, which is held. Forces were brought under 0.025 eV/Å. The charges from −2 to +2 were tried. The screened hybrid is a single point on HSE06's structure. It is r²SCAN with a share of exact exchange that follows the sheet's calculated screening, from 7% at short range to 100% at long range. Spin–orbit coupling is only in the values that name it, which are single points with any moment along the normal. Each listed charge's lowest state in the main cell was tested by our DFT code's search for lower electronic states. A charged cell is corrected to a lone defect by our own form of the dielectric-slab correction (after Komsa and others, Phys. Rev. X 4, 031044), with r²SCAN+rVV10's static polarisabilities and the far atoms' potentials.", "lab_check_and_known_error": "This kind missed its lab check for levels, sites and ionisation energies, and passed it for the type of doping. The levels were measured by tunnelling in Mo and W dichalcogenides on substrates, while these sheets are free, and are themselves uncertain by 0.1 to 0.35 eV. With spin–orbit shifts added, HSE06's one-electron levels missed 21 measured depths by 0.30 eV on average (14% of the gap, against a mark of 10%), mostly by being shallower, and ordered 87% of clearly different pairs rightly. Its charge transition levels missed 12 by 0.29 eV (15%), the screened hybrid's by 0.27 (14%), and both ordered only 55% rightly. HSE06 had the measured type of doping in 24 of 26 cases, and the site, shape or spin in 10 of 14, some of them measured on thicker crystals, and two hosts' ionisation energies missed by 3% on average. Before doubtful measurements were set aside those were 25 of 29, 10 of 15 and, for three hosts, 6%. No formation energy was checked against a measurement. In r²SCAN+rVV10, and mostly in Mo and W dichalcogenides, a cell about twice as large moved formation energies and levels by 0.02 eV on average (under 1% of the mean energy or gap), though a shallow carrier's can move by 0.2. In that functional VASP repeated 49 formation energies to 0.02 eV on average (0.7% of their mean size), and 99 levels to under 0.01 eV (0.3% of the gap). In 59 cases from across this kind, a search with three times the starts found an HSE06 state that was over 0.1 eV lower (4% of a typical gap) at 10 of 195 charges, by up to 0.85 eV, though at none in a Mo or W dichalcogenide.", "definitions": "A defect counts as named while its guests stay near their sites and no other atom leaves its own by most of a bond. Other defects of the same atoms, such as swaps, weren't searched in full. Charge transition levels are thermodynamic, between the lowest shapes and spins found at each charge, and include the weakly screened energy of charging a sheet in vacuum. Of the band gaps, only the screened hybrid's and G₀W₀'s have that energy too, so a level just beyond another method's edge (a negative depth) can be inside a free sheet's gap. The screened hybrid's depths can be a few tenths of an eV too large, as its gap is mostly wider than G₀W₀'s and lacks spin–orbit coupling. A substrate or a dielectric would narrow the gap, and make donors and acceptors shallower. A carrier spreads over the cell if its mean weight on the outer half of the atoms is over 60% of that on all. A charge that is only such a carrier isn't counted, and a method that doesn't hold a charge has no value for its levels. A defect that is positive at mid-gap acts as a donor, and one that is negative as an acceptor, while a neutral one may still be a deep trap. There two charges are given where a level lies within 0.1 eV, and a neutral defect's spread carrier counts as given up. The screening length is 2π times the in-plane polarisability. One-electron levels are Kohn–Sham eigenvalues above that method's valence band, aligned by the far atoms with no charge correction. They're among the ten bands on either side of the last filled one, less those that spread over the cell. Without spin or spin–orbit coupling each holds two electrons. HSE06's solid reservoirs have r²SCAN+rVV10's cells, which are scaled to its own minimum unless they hold layers, chains or molecules. In a limit that is rich in one of the host's elements, the monolayer sets the other's, and no further compound is considered. A method in which the monolayer is unstable against its elements has no such limits. Heights count from the bent sheet, and nearest atoms are in Å from the defect's middle, with z along the normal. Moments are Hirshfeld's. A small v is a vacancy.", "notes": ["v_P(+1) is counted, in r²SCAN+rVV10 and the runs that start from it, with another shape. There: One P lies 0.51 Å inwards and 0.73 Å sideways from a site of P, with 3 P at 2.23, 2.27 and 2.36 Å. A site of P is empty, and around it P–P is 3.76 Å, against 3.51 Å in the perfect sheet. Those two sites are 2.20 Å apart, in one plane of atoms. The sheet bends by 0.3 Å across the cell.", "At the charge +2, r²SCAN+rVV10 didn't hold a further hole at the defect.", "In r²SCAN+rVV10 the level to the charge -2 lies well inside the conduction band, and isn't listed.", "In the screened hybrid the charge +1 is stable over less than 0.15 eV, which is within the method's error."], "host_values": {"lattice_constants_Å": {"HSE06": [3.284, 4.583], "r²SCAN+rVV10": [3.288, 4.587], "rev-vdW-DF2": [3.309, 4.541]}, "bonds_in_HSE06_Å": {"P–P": [2.2, 2.23]}, "band_gap_eV": {"HSE06": 1.6, "screened hybrid": 2.15, "r²SCAN+rVV10": 1.03, "rev-vdW-DF2": 0.78, "r²SCAN+rVV10 with spin–orbit coupling": 1.03, "G₀W₀ from r²SCAN, on HSE06's structure": 2.18}, "valence_band_from_the_vacuum_eV": {"HSE06": -5.46, "screened hybrid": -5.76, "r²SCAN+rVV10": -5.2, "rev-vdW-DF2": -5.16, "r²SCAN+rVV10 with spin–orbit coupling": -5.2}, "static_screening_length_in_r²SCAN+rVV10_Å": 32.4}, "formation_energy_when_neutral_eV": {"from black P": {"HSE06": 1.81, "r²SCAN+rVV10": 1.72, "rev-vdW-DF2": 1.56}, "with P from the monolayer itself": {"HSE06": 1.82, "r²SCAN+rVV10": 1.81, "rev-vdW-DF2": 1.66}}, "charge_with_the_Fermi_level_at_mid_gap": {"HSE06": "0", "screened hybrid": "0", "r²SCAN+rVV10": "0", "rev-vdW-DF2": "0"}, "charges_stable_within_the_gap": {"HSE06": [0, -1], "screened hybrid": [1, 0, -1]}, "charge_transition_levels": [{"transition": "(+1/0)", "caution": "Some of these results are doubtful; see the notes after them.", "from_the_vacuum_eV": {"HSE06": -5.67, "screened hybrid": -5.74, "r²SCAN+rVV10": -5.62, "rev-vdW-DF2": -5.48, "r²SCAN+rVV10 with spin–orbit coupling": -5.62}, "above_the_valence_band_eV": {"HSE06": -0.21, "screened hybrid": 0.02, "r²SCAN+rVV10": -0.43, "rev-vdW-DF2": -0.32, "r²SCAN+rVV10 with spin–orbit coupling": -0.43}, "below_the_conduction_band_eV": {"HSE06": 1.81, "screened hybrid": 2.13, "r²SCAN+rVV10": 1.46, "rev-vdW-DF2": 1.11, "r²SCAN+rVV10 with spin–orbit coupling": 1.46}, "notes_on_the_results": {"caution": ["The defect overlaps its images, so this value depends on the cell's size. In r²SCAN+rVV10 it moves by -0.30 eV from Γ to the zone's boundary. At the charge +1, r²SCAN+rVV10 has another shape or spin than HSE06, and rev-vdW-DF2 starts from that. At the charge +1 the carrier is lower when spread over the cell in r²SCAN+rVV10, where a higher state that holds it is counted."]}}, {"transition": "(0/-1)", "from_the_vacuum_eV": {"HSE06": -4.41, "screened hybrid": -4.41, "r²SCAN+rVV10": -4.42, "rev-vdW-DF2": -4.5, "r²SCAN+rVV10 with spin–orbit coupling": -4.42}, "above_the_valence_band_eV": {"HSE06": 1.05, "screened hybrid": 1.35, "r²SCAN+rVV10": 0.78, "rev-vdW-DF2": 0.65, "r²SCAN+rVV10 with spin–orbit coupling": 0.77}, "below_the_conduction_band_eV": {"HSE06": 0.55, "screened hybrid": 0.8, "r²SCAN+rVV10": 0.26, "rev-vdW-DF2": 0.13, "r²SCAN+rVV10 with spin–orbit coupling": 0.26}}], "agreement_of_the_methods": "HSE06, r²SCAN+rVV10 and rev-vdW-DF2 agree on the sign of the formation energy from the elements, and span 0.25 eV, or 14% of the largest. HSE06, screened hybrid, r²SCAN+rVV10 and rev-vdW-DF2 agree on its charge at mid-gap. From the vacuum, the 4 functionals' (+1/0) levels span 0.26 eV, or 16% of HSE06's gap. From the vacuum, the 4 functionals' (0/-1) levels span 0.09 eV, or 6% of HSE06's gap.", "states": [{"charge": 1, "method": "HSE06", "net_spin_μB": 0, "structure": "One P lies 0.48 Å inwards and 0.79 Å sideways from a site of P, with 3 P at 2.23, 2.27 and 2.35 Å. A site of P is empty, and around it P–P is 4.02 Å, against 3.50 Å in the perfect sheet. Those two sites are 2.20 Å apart, in one plane of atoms. Of the host's atoms, these have drawn together: P–P from 3.50 to 2.20 Å. The sheet bends by 0.5 Å across the cell.", "Bader_charges_e": ["P -0.02"], "one_electron_levels_in_the_gap_eV": {"HSE06": ["0.97: empty", "1.56: empty"], "r²SCAN+rVV10 with spin–orbit coupling": ["0.09 (×2): empty"]}, "charge_correction_eV": 0.61, "nearest_atoms": ["P -0.60 0.41 0.53", "P 0.34 -1.04 -1.06", "P -2.57 -0.61 0.75", "P -0.94 1.90 -1.14", "P 2.61 1.49 1.08", "P 2.08 -2.40 -0.83", "P -4.15 0.94 0.97", "P 3.89 -0.34 1.26", "P -2.77 -1.36 -1.33", "P -2.61 3.33 -0.93"], "next_states_found": [{"higher_by_eV": {"HSE06": 0.06}, "net_spin_μB": 0, "structure": "One P lies 1.01 Å inwards and 1.25 Å sideways from a site of P, with 4 P at 2.24, 2.26 (×2) and 2.36 Å. One P lies 0.65 Å inwards and 0.61 Å sideways from a site of P, with 3 P at 2.21, 2.24 and 2.27 Å. A site of P is empty, and around it P–P is 3.39 Å, against 3.50 Å in the perfect sheet. The sheet bends by 0.4 Å across the cell."}, {"higher_by_eV": {"HSE06": 0.22}, "net_spin_μB": 0, "structure": "One P lies 0.55 Å inwards and 0.71 Å sideways from a site of P, with 3 P at 2.24, 2.26 and 2.33 Å. One P lies 0.26 Å outwards and 1.03 Å sideways from a site of P, with 3 P at 2.23, 2.27 and 2.35 Å. A site of P is empty. The sheet bends by 0.5 Å across the cell."}]}, {"charge": 0, "method": "HSE06", "net_spin_μB": 1, "structure": "One P lies 0.53 Å inwards and 0.80 Å sideways from a site of P, with 3 P at 2.24, 2.26 and 2.34 Å. A site of P is empty, and around it P–P is 3.90 Å, against 3.50 Å in the perfect sheet. Those two sites are 2.21 Å apart, in one plane of atoms. The sheet bends by 0.3 Å across the cell.", "largest_moments_μB": ["P 0.55", "P 0.07", "P 0.07", "P 0.05"], "Bader_charges_e": ["P -0.01"], "one_electron_levels_in_the_gap_eV": {"HSE06": ["0.90: down, empty"], "r²SCAN+rVV10 with spin–orbit coupling": ["0.46: empty"]}, "nearest_atoms": ["P 0.61 0.40 0.37", "P 2.59 -0.61 0.62", "P 0.92 1.86 -1.33", "P -0.32 -1.08 -1.19", "P -2.29 1.30 1.17", "P 4.16 0.96 0.81", "P -2.08 -2.40 -0.90", "P -3.89 -0.22 1.15", "P 2.79 -1.41 -1.43", "P -2.13 -3.41 1.09", "P 2.61 4.09 1.00"], "next_states_found": [{"net_spin_μB": 1, "structure": "One P lies 0.52 Å inwards and 0.77 Å sideways from a site of P, with 3 P at 2.23, 2.26 and 2.33 Å. A site of P is empty, and around it P–P is 4.05 Å, against 3.50 Å in the perfect sheet. Those two sites are 2.20 Å apart, in one plane of atoms. Of the host's atoms, these have drawn together: P–P from 3.50 to 2.22 Å. The sheet bends by 0.4 Å across the cell."}]}, {"charge": -1, "method": "HSE06", "net_spin_μB": 0, "structure": "One P lies 0.34 Å inwards and 0.83 Å sideways from a site of P, with 3 P at 2.29 (×2) and 2.32 Å. A site of P is empty, and around it P–P is 3.54 Å, against 3.50 Å in the perfect sheet. Those two sites are 2.21 Å apart, in one plane of atoms. The sheet bends by 0.2 Å across the cell.", "Bader_charges_e": ["P +0.11"], "one_electron_levels_in_the_gap_eV": {"HSE06": ["0.49: filled"], "r²SCAN+rVV10 with spin–orbit coupling": ["0.40 (×2): filled"]}, "charge_correction_eV": 0.61, "nearest_atoms": ["P 0.61 0.38 0.61", "P -0.33 -1.04 -0.97", "P 2.65 -0.63 0.66", "P 0.89 1.81 -1.16", "P -2.21 1.29 0.93", "P -2.06 -2.40 -0.80", "P 4.20 0.93 0.87", "P -3.84 -0.12 1.12", "P 2.53 3.27 -1.02", "P 2.60 4.12 1.05", "P -2.14 -3.42 1.18"]}], "lowest_neutral_shapes_of_the_search": [{"method": "r²SCAN+rVV10, roughly, in the small cell", "above_the_lowest_eV": 0.0, "net_spin_μB": 1, "structure": "One P lies 0.53 Å inwards and 0.80 Å sideways from a site of P, with 3 P at 2.23, 2.27 and 2.35 Å. A site of P is empty, and around it P–P is 4.00 Å, against 3.51 Å in the perfect sheet. Those two sites are 2.20 Å apart, in one plane of atoms. The sheet bends by 0.2 Å across the cell."}, {"method": "r²SCAN+rVV10, roughly, in the small cell", "above_the_lowest_eV": 0.34, "net_spin_μB": 1, "structure": "One P lies 0.50 Å inwards and 0.80 Å sideways from a site of P, with 3 P at 2.22, 2.27 and 2.35 Å. A site of P is empty, and around it P–P is 4.08 Å, against 3.51 Å in the perfect sheet. Those two sites are 2.20 Å apart, in one plane of atoms. Of the host's atoms, these have drawn together: P–P from 3.51 to 2.22 Å. The sheet bends by 0.3 Å across the cell."}, {"method": "r²SCAN+rVV10, roughly, in the small cell", "above_the_lowest_eV": 0.86, "net_spin_μB": 1, "structure": "A site of P is empty, and around it P–P is 3.08, 3.48 and 3.75 Å, against 3.29 and 3.51 Å in the perfect sheet. Of the host's atoms, these have drawn together: P–P from 3.51 to 2.22 Å. The sheet bends by 0.2 Å across the cell."}, {"method": "r²SCAN+rVV10, roughly, in the small cell", "above_the_lowest_eV": 1.52, "net_spin_μB": 1, "structure": "One P lies 0.42 Å inwards and 0.94 Å sideways from a site of P, with 3 P at 2.25 (×2) and 2.32 Å. From it, that site's other neighbours are 1 P at 3.39 Å. One P lies 0.39 Å inwards and 1.11 Å sideways from a site of P, with 3 P at 2.18, 2.24 and 2.26 Å. From it, that site's other neighbours are 2 P at 3.32 and 3.42 Å. One P lies 1.27 Å inwards and 0.74 Å sideways from a site of P, with 3 P at 2.19 (×2) and 2.22 Å. A site of P is empty, and around it P–P is 3.12 Å, against 3.29 Å in the perfect sheet. A site of P is empty, and around it P–P is 3.30 Å, against 3.29 Å in the perfect sheet. The sheet bends by 0.5 Å across the cell."}], "run_times": ["r²SCAN+rVV10 single point in our DFT code (48 atoms): 12 s on 4 vCPUs (AMD EPYC).", "r²SCAN+rVV10 rough relaxations of the search, up to eight in turn, in our DFT code, 27 runs (47 atoms): 34 to 2,121 s each on 4 vCPUs (AMD EPYC, Intel Xeon).", "relaxations with a learned potential, and not DFT (47 atoms): 24 s on one shared H100.", "relaxations with the learned potential PET-MAD, and not DFT (47 atoms): 220 s on 16 vCPUs (Intel Xeon).", "r²SCAN+rVV10 single point in our DFT code, 5 runs (143 to 144 atoms): 30 to 60 s each on 16 vCPUs (AMD EPYC, Intel Xeon).", "r²SCAN+rVV10 relaxation in our DFT code, 17 runs (143 atoms): 89 to 572 s each on 16 vCPUs (AMD EPYC, Intel Xeon).", "HSE06 single point in our DFT code (144 atoms): 13 s on one H200.", "HSE06 relaxation in our DFT code, 10 runs (143 atoms): 192 to 1,323 s each on 16 vCPUs (AMD EPYC, Intel Xeon).", "HSE06 search for a lower electronic state in our DFT code, 4 runs (143 atoms): 580 to 1,221 s each on 32 vCPUs (AMD EPYC, Intel Xeon).", "r²SCAN+rVV10 search for a lower electronic state in our DFT code, 4 runs (143 atoms): 143 to 342 s each on 16 vCPUs (AMD EPYC, Intel Xeon).", "screened hybrid single point in our DFT code (144 atoms): 35 s on one H200.", "screened hybrid single point with a search for a lower electronic state in our DFT code, 2 runs (143 atoms): 861 to 965 s each on 32 vCPUs (Intel Xeon).", "rev-vdW-DF2 single point in our DFT code (144 atoms): 20 s on 16 vCPUs (AMD EPYC).", "rev-vdW-DF2 relaxation with a search for a lower electronic state in our DFT code, 3 runs (143 atoms): 68 to 406 s each on 16 vCPUs (AMD EPYC, Intel Xeon).", "r²SCAN+rVV10 spin–orbit single point in our DFT code (144 atoms): 10 s on one H100.", "r²SCAN+rVV10 spin–orbit single point with a search for a lower electronic state in our DFT code, 3 runs (143 atoms): 81 to 261 s each on 32 vCPUs (AMD EPYC, Intel Xeon).", "screened hybrid single point with a search for a lower electronic state in our DFT code (143 atoms): 83 s on one H100."]}